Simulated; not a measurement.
{"material": "amorphous SiO₂/largely crystalline HfO₂ with an oxide layer of 50% Ba and 50% Th", "family": "dipole layers between amorphous silica and largely crystalline hafnia", "design": {"dopant": "Ba", "codopant": "Th", "share": 50}, "added_cations_1e14_per_cm2": {"Ba": 3.63, "Th": 3.63}, "method": "Learned potentials made this structure. NEP89 quenched the two films, and PET-MAD relaxed them, and then, with every mass set to 25 u, melted the middle of the stack at 5000 K, held it at 3200 K for 4.5 ps, cooled it to 1400 K in 9 ps and then to 100 K, and relaxed it. r²SCAN at 500 eV (PAW, Γ point, dipole correction) then relaxed it for up to 12 steps, towards 0.12 eV/Å. Atoms tagged 0 stayed where the potentials put them, and those tagged 2 moved as one body. The undoped stacks' and crystalline oxides' values were calculated beforehand in the DFT code, with the same PAW files. A threshold shift is the vacuum step of a blank, which is the same stack with a layer of HfO₂, less this stack's.", "check_against_measurements": "This method missed its check: for six elements, differences between mean shifts were 0.32 V off, where 0.25 was allowed and predicting no change gives 0.44. That supports a large change's direction, and not its size. The other quantities are unchecked. No measured shift was compared for Ba. No measured shift was compared for Th.", "limits": "There is no silicon channel, gate metal or fixed charge, and the layer was put at the interface by hand. The potentials have no explicit long-range electrostatics. PET-MAD's energies favour large dipoles more than r²SCAN's do, so it probably exaggerates differences between layers. The slab's free faces can set its gap. The melt's height is fixed by an assumed volume for each oxide, which the added thickness mostly repeats.", "note": "This is one small glass. Its step scatters from glass to glass by 0.6 to 1.2 V, depending on the layer, so only the mean of many is a prediction. A state's shares are as the DFT code divides it among the atoms, and another division would give other shares.", "zero_of_the_shifts": "The blank only adds HfO₂ to HfO₂, which should shift nothing, yet its vacuum step lies 0.26 ± 0.05 V from that of the stack with no layer, for an unknown cause. So the zero of these shifts is unsure by about that much, and those from the blank were mostly more negative than the measured ones.", "threshold_shift_of_all_cells_V": {"mean": -1.018, "standard_error": 0.074, "cells": 128, "mean_from_the_stack_with_no_layer": -0.753}, "r2SCAN": {"vacuum_step_hafnia_less_silica_eV": 0.465, "slab_gap_eV": 3.66, "highest_filled_state_shares": {"O": 0.95, "Si": 0.0, "Hf": 0.05, "Th": 0.0, "Ba": 0.0}, "lowest_empty_state_shares": {"O": 0.7, "Si": 0.24, "Hf": 0.02, "Th": 0.01, "Ba": 0.03}, "threshold_shift_V": -2.125, "largest_force_left_eV_per_angstrom": 0.068, "dopants": {"Ba": {"effective_coordination_number": 6.01, "oxygen_bond_angstrom": 2.709, "share_of_its_oxygens_on_Si": 0.35, "share_of_its_oxygens_on_Hf": 0.6}, "Th": {"effective_coordination_number": 5.45, "oxygen_bond_angstrom": 2.333, "share_of_its_oxygens_on_Si": 0.14, "share_of_its_oxygens_on_Hf": 0.81}}, "Si_O_Si_bridges": 45, "oxygens_on_one_Si": 6, "O_O_bonds": 0}, "structure_from_the_learned_potentials": {"cell_angstrom": [10.5, 10.5, 30.0], "elements": "O O O O O O Si O O O O Si O Si O O O O O O Si Si O O O Si O O Si Si O O Si O O O Si Si O O O Si O Si O Si O O O O O Si Si Si O O Si Si O Si O Si O Si O O O Si O O O Si O Hf Hf O O Hf O Hf Hf O O Hf O O Hf O O O O O Hf Hf Hf O O O O O O Hf O Hf O O O Hf O Hf O Hf Hf Hf O O Hf O O O O O O Hf O O O O O O O O Hf O O O Hf Hf O O Hf Hf O O Th O Ba Th O Th O Ba O Th O Ba Ba O O O O O O O", "tags": "01110010100100101010101110010100001011001011010001100111001001001101110112221122112222222111111122212222122211122111112121111222112112212122211111111111111111111111", "positions_angstrom": [[5.513, 0.102, 5.677], [9.954, 0.653, 10.101], [0.198, 6.719, 12.011], [6.153, 7.122, 10.518], [1.048, 9.253, 6.44], [4.401, 6.578, 8.565], [4.308, 3.592, 9.799], [0.268, 1.223, 5.636], [5.048, 0.373, 12.34], [9.171, 1.807, 7.622], [7.974, 6.078, 5.508], [3.812, 1.093, 11.543], [6.774, 4.021, 6.486], [9.333, 6.546, 8.249], [7.658, 0.902, 12.507], [2.059, 8.61, 8.754], [9.314, 8.791, 10.945], [5.366, 3.629, 8.567], [9.34, 6.429, 9.834], [2.837, 3.448, 9.127], [5.041, 7.7, 9.513], [8.251, 4.642, 6.286], [4.179, 4.924, 10.795], [8.138, 6.75, 12.135], [5.039, 3.914, 14.775], [6.03, 10.327, 8.691], [4.247, 4.987, 6.523], [6.498, 0.116, 10.208], [10.263, 1.562, 8.774], [2.588, 9.264, 10.126], [8.074, 7.434, 7.694], [4.642, 2.486, 6.268], [9.298, 1.867, 6.002], [9.106, 3.44, 5.564], [9.652, 2.484, 13.562], [2.879, 0.58, 6.176], [6.529, 10.458, 11.838], [1.094, 6.501, 13.348], [4.71, 0.629, 8.15], [7.489, 8.835, 5.581], [2.678, 1.157, 12.678], [4.408, 0.924, 6.56], [3.855, 8.289, 10.501], [10.31, 10.034, 11.234], [7.22, 0.104, 7.637], [2.667, 5.226, 11.321], [5.75, 8.758, 8.454], [9.016, 5.047, 7.675], [2.831, 7.26, 6.62], [1.894, 3.734, 11.537], [1.324, 9.37, 11.178], [1.318, 0.357, 6.556], [1.547, 7.996, 7.346], [1.476, 3.843, 9.905], [0.519, 5.283, 14.188], [1.658, 5.506, 10.02], [7.268, 7.373, 6.261], [4.265, 6.544, 6.943], [6.723, 8.93, 12.327], [5.257, 3.793, 6.955], [1.049, 0.831, 8.093], [6.599, 7.343, 12.061], [5.643, 7.14, 6.301], [7.098, 10.354, 6.025], [4.52, 2.393, 10.859], [3.23, 0.241, 10.269], [0.276, 7.023, 7.629], [8.971, 1.036, 13.54], [5.805, 6.472, 13.124], [0.208, 3.037, 9.386], [8.124, 0.929, 5.364], [9.405, 7.207, 11.225], [2.294, 7.162, 20.663], [0.386, 1.936, 24.206], [0.387, 7.191, 24.204], [5.639, 3.089, 24.627], [0.514, 10.308, 18.662], [4.73, 5.768, 14.706], [9.14, 8.34, 24.629], [9.137, 9.776, 23.1], [2.35, 8.739, 19.331], [7.334, 5.149, 18.803], [2.132, 8.338, 24.63], [7.386, 7.192, 24.209], [7.386, 0.686, 22.619], [3.886, 0.686, 22.617], [2.137, 4.525, 23.107], [5.637, 8.34, 24.636], [9.137, 5.898, 24.577], [5.833, 5.142, 20.969], [8.574, 5.447, 16.051], [5.819, 6.642, 16.171], [4.154, 8.042, 16.627], [2.194, 0.57, 17.265], [6.191, 9.755, 18.94], [8.914, 7.84, 17.418], [7.39, 3.413, 22.812], [3.887, 5.938, 22.622], [0.39, 5.929, 22.624], [5.358, 9.952, 20.829], [0.388, 3.403, 22.815], [3.886, 7.189, 24.208], [5.634, 0.648, 24.574], [2.136, 9.774, 23.099], [5.587, 9.364, 17.119], [0.386, 8.653, 22.806], [2.139, 5.896, 24.578], [5.638, 4.529, 23.103], [3.215, 6.298, 15.84], [4.217, 1.138, 20.492], [1.148, 2.326, 17.42], [5.636, 9.777, 23.105], [9.14, 4.527, 23.106], [7.578, 6.17, 20.583], [8.118, 10.312, 18.492], [8.93, 4.665, 20.956], [0.436, 0.75, 20.548], [2.187, 1.923, 20.3], [2.135, 3.085, 24.635], [9.383, 9.978, 20.911], [3.887, 3.412, 22.818], [1.922, 4.616, 20.943], [7.166, 7.895, 19.41], [7.53, 6.444, 17.255], [3.299, 0.962, 15.699], [9.136, 0.646, 24.573], [3.888, 8.66, 22.82], [0.386, 0.679, 22.621], [5.818, 1.234, 18.831], [0.365, 5.1, 18.843], [7.386, 5.939, 22.625], [3.983, 7.588, 18.714], [9.254, 8.718, 19.255], [9.137, 3.088, 24.632], [5.635, 5.898, 24.577], [0.759, 0.243, 15.743], [7.387, 1.942, 24.202], [0.491, 6.199, 20.506], [7.386, 8.66, 22.818], [2.135, 0.644, 24.571], [3.886, 1.938, 24.203], [1.459, 3.457, 19.135], [2.038, 9.884, 20.971], [9.886, 2.195, 19.599], [2.266, 9.856, 14.233], [0.58, 7.776, 19.034], [8.316, 4.602, 13.826], [3.886, 5.648, 20.082], [9.274, 7.283, 20.733], [9.464, 1.134, 17.148], [3.996, 8.726, 14.731], [5.789, 1.561, 16.03], [1.176, 7.875, 14.144], [7.421, 2.859, 19.748], [2.357, 8.944, 17.048], [0.567, 6.571, 16.612], [1.709, 3.002, 14.278], [3.219, 4.135, 18.619], [5.5, 2.581, 20.855], [3.449, 0.047, 18.8], [8.444, 0.696, 15.039], [2.616, 6.064, 12.701], [7.873, 2.54, 17.567], [10.111, 0.03, 12.776]]}, "structure_after_r2SCAN": {"cell_angstrom": [10.5, 10.5, 30.0], "elements": "O O O O O O Si O O O O Si O Si O O O O O O Si Si O O O Si O O Si Si O O Si O O O Si Si O O O Si O Si O Si O O O O O Si Si Si O O Si Si O Si O Si O Si O O O Si O O O Si O Hf Hf O O Hf O Hf Hf O O Hf O O Hf O O O O O Hf Hf Hf O O O O O O Hf O Hf O O O Hf O Hf O Hf Hf Hf O O Hf O O O O O O Hf O O O O O O O O Hf O O O Hf Hf O O Hf Hf O O Th O Ba Th O Th O Ba O Th O Ba Ba O O O O O O O", "tags": "01110010100100101010101110010100001011001011010001100111001001001101110112221122112222222111111122212222122211122111112121111222112112212122211111111111111111111111", "positions_angstrom": [[5.513, 0.102, 5.677], [9.933, 0.674, 10.087], [0.257, 6.754, 11.842], [6.189, 7.149, 10.495], [1.048, 9.253, 6.44], [4.401, 6.578, 8.565], [4.302, 3.609, 9.8], [0.268, 1.223, 5.636], [5.055, 0.446, 12.354], [9.171, 1.807, 7.622], [7.974, 6.078, 5.508], [3.804, 1.135, 11.548], [6.774, 4.021, 6.486], [9.333, 6.546, 8.249], [7.677, 0.981, 12.364], [2.059, 8.61, 8.754], [9.321, 8.8, 10.836], [5.366, 3.629, 8.567], [9.277, 6.402, 9.819], [2.837, 3.448, 9.127], [5.049, 7.701, 9.516], [8.251, 4.642, 6.286], [4.163, 4.947, 10.784], [8.162, 6.824, 12.14], [4.5, 3.955, 14.488], [6.03, 10.327, 8.691], [4.247, 4.987, 6.523], [6.476, 0.137, 10.191], [10.263, 1.562, 8.774], [2.6, 9.274, 10.128], [8.074, 7.434, 7.694], [4.642, 2.486, 6.268], [9.298, 1.867, 6.002], [9.106, 3.44, 5.564], [9.597, 2.438, 13.694], [2.879, 0.58, 6.176], [6.514, 10.507, 11.818], [1.019, 6.541, 13.264], [4.71, 0.629, 8.15], [7.489, 8.835, 5.581], [2.636, 1.254, 12.621], [4.408, 0.924, 6.56], [3.852, 8.277, 10.494], [10.292, 10.038, 11.196], [7.22, 0.104, 7.637], [2.642, 5.256, 11.288], [5.75, 8.758, 8.454], [9.016, 5.047, 7.675], [2.831, 7.26, 6.62], [1.851, 3.784, 11.511], [1.32, 9.414, 11.153], [1.318, 0.357, 6.556], [1.547, 7.996, 7.346], [1.469, 3.864, 9.882], [0.364, 5.324, 14.036], [1.672, 5.524, 9.948], [7.268, 7.373, 6.261], [4.265, 6.544, 6.943], [6.718, 8.983, 12.305], [5.257, 3.793, 6.955], [1.049, 0.831, 8.093], [6.612, 7.392, 12.049], [5.643, 7.14, 6.301], [7.098, 10.354, 6.025], [4.54, 2.411, 10.842], [3.273, 0.233, 10.273], [0.276, 7.023, 7.629], [8.908, 1.013, 13.497], [5.786, 6.503, 13.056], [0.209, 3.047, 9.352], [8.124, 0.929, 5.364], [9.401, 7.227, 11.18], [2.006, 7.248, 20.416], [0.103, 2.106, 23.927], [0.104, 7.361, 23.925], [5.356, 3.259, 24.348], [0.25, 10.451, 18.394], [4.426, 5.837, 14.453], [8.857, 8.51, 24.35], [8.854, 9.946, 22.821], [2.087, 8.801, 19.114], [7.029, 5.298, 18.517], [1.848, 8.508, 24.351], [7.103, 7.362, 23.93], [7.103, 0.857, 22.34], [3.603, 0.856, 22.338], [1.854, 4.695, 22.828], [5.354, 8.51, 24.358], [8.854, 6.068, 24.298], [5.576, 5.259, 20.693], [8.322, 5.616, 15.829], [5.497, 6.66, 15.969], [3.896, 8.086, 16.403], [1.952, 0.69, 17.165], [5.888, 9.869, 18.682], [8.628, 8.02, 17.159], [7.107, 3.583, 22.534], [3.604, 6.108, 22.343], [0.107, 6.099, 22.346], [5.119, 10.102, 20.588], [0.105, 3.574, 22.536], [3.603, 7.359, 23.93], [5.351, 0.819, 24.295], [1.852, 9.944, 22.82], [5.374, 9.385, 16.847], [0.103, 8.823, 22.527], [1.856, 6.066, 24.3], [5.355, 4.699, 22.824], [2.909, 6.396, 15.556], [3.933, 1.249, 20.218], [0.896, 2.486, 17.08], [5.353, 9.947, 22.826], [8.857, 4.697, 22.827], [7.296, 6.311, 20.318], [7.815, 10.471, 18.256], [8.683, 4.851, 20.673], [0.158, 0.893, 20.281], [1.943, 1.996, 19.804], [1.852, 3.256, 24.356], [9.11, 10.149, 20.627], [3.604, 3.582, 22.539], [1.604, 4.701, 20.634], [6.881, 8.027, 19.136], [7.24, 6.617, 17.002], [3.081, 1.056, 15.607], [8.852, 0.816, 24.294], [3.604, 8.83, 22.541], [0.103, 0.85, 22.342], [5.527, 1.352, 18.529], [0.018, 5.251, 18.55], [7.102, 6.109, 22.346], [3.717, 7.638, 18.477], [8.952, 8.86, 19.004], [8.854, 3.258, 24.353], [5.352, 6.068, 24.298], [0.536, 0.326, 15.608], [7.104, 2.113, 23.923], [0.16, 6.322, 20.236], [7.103, 8.83, 22.539], [1.852, 0.814, 24.292], [3.602, 2.109, 23.924], [1.119, 3.616, 18.81], [1.76, 10.035, 20.693], [9.65, 2.351, 19.297], [2.02, 9.962, 14.158], [0.287, 7.918, 18.799], [8.254, 4.574, 13.702], [3.59, 5.706, 19.829], [8.978, 7.446, 20.483], [9.233, 1.258, 16.901], [3.781, 8.809, 14.512], [5.588, 1.478, 15.742], [0.988, 7.942, 13.999], [7.084, 3.004, 19.415], [2.122, 9.057, 16.814], [0.266, 6.753, 16.405], [1.8, 3.161, 14.421], [2.856, 4.342, 18.26], [5.115, 2.785, 20.474], [3.294, 0.025, 18.574], [8.223, 0.55, 14.881], [2.591, 6.106, 12.671], [7.59, 2.663, 17.25], [10.065, 0.022, 12.729]]}, "run_times": ["melt and quench of 2 cells with the learned potential PET-MAD, 64 runs (164 atoms): 2,105 to 6,146 s each on 4 vCPUs (AMD EPYC, Intel Xeon).", "r²SCAN relaxation, 128 runs (164 atoms): 163 to 2,644 s each on 16 vCPUs (AMD EPYC, Intel Xeon).", "HSE06 single point, 4 runs (164 atoms): 470 to 730 s each on 16 vCPUs (AMD EPYC, Intel Xeon)."]}